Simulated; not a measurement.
{"formula": "NaYbS2", "space_group": "R-3m", "property": "the f ion's valence, multiplet and levels, and the gap that they leave", "method": {"name": "the Hubbard-I limit, starting from the crystal as relaxed in r²SCAN", "program": "Elk 10.2.4; Quantum ESPRESSO 7.5 for the free ion's tabulated level and orbital", "run_in": "PBEsol", "as_run": ["Hubbard-I limit, from all-electron PBEsol without spin in Elk, with Yb's 4f electrons held in its core. The model omits their mixing with the bands, and their crystal field. The count is changed on every Yb at once, so a dilute one's levels may differ."], "by_quantity": ["band gap: PBEsol with Hubbard-I f levels", "effective moment of the f ion: the free ion's multiplets, at 300 K", "position of the lowest empty 4f level, valence of the f ion: Hubbard-I limit"], "in_general": "All-electron PBEsol holds the f electrons in the core. Half an electron more or fewer gives the energy to gain or lose one. The free ion's multiplets are added, scaled to the lanthanides' measured spectra and ionisation energies (NIST). Mixing, crystal field and relaxation are left out. The loss energy is within 0.4 eV of EuO's and Ce₂O₃'s measured gaps, the gain energy 1 eV under Eu₂O₃'s (arXiv:1203.6771, cond-mat/0503667). Elk gives the crystal's levels, Quantum ESPRESSO the free ion's level and orbital, and TRIQS its multiplets. Our own scripts integrate the orbital's repulsion, add these up and choose the valence.", "caveats": ["PBEsol puts the filled bands too high.", "The ground state's runs didn't search the filling of the open d or f shell, so a state of lower energy, perhaps with a gap, may have been missed.", "The f level, and any gap that it sets, moves by about 0.3 eV with the size of the sphere in which the f electrons are held."]}, "notes": ["Hubbard-I limit, from all-electron PBEsol without spin in Elk, with Yb's 4f electrons held in its core. The model omits their mixing with the bands, and their crystal field. The count is changed on every Yb at once, so a dilute one's levels may differ."], "caution": "Some of these results are doubtful; see the notes after them.", "values": {"f_ion's_valence_in_the_Hubbard-I_limit": 3, "energy_to_lift_an_f_electron_into_the_empty_bands_in_the_Hubbard-I_limit_in_eV": 7.0, "energy_to_bring_an_electron_from_the_filled_bands_into_the_f_shell_in_the_Hubbard-I_limit_in_eV": 2.2, "gap_in_the_Hubbard-I_limit_where_it_is_zero_or_a_4f_level_sets_it_in_eV": 2.2, "PBEsol_gap_of_the_bands_other_than_f_at_the_valence_in_the_Hubbard-I_limit_in_eV": 2.3, "free_f_ion's_effective_moment_at_300_K_in_μB": 4.5}, "structure": {"cell": {"a": 3.95, "c": 19.53}, "sites": [["Na", "3a", 0, 0, 0], ["Yb", "3b", 0, 0, 0.5], ["S", "6c", 0, 0, 0.2415]], "relaxed_in": "r²SCAN", "starting_structure": "a measured one from the Crystallography Open Database"}, "notes_on_the_results": {"notes": ["Yb is trivalent here, with thirteen 4f electrons. For each Yb, it would cost 7.0 eV to lift one into the empty bands and 2.2 eV to bring one in from the filled bands.", "With trivalent Yb, the other bands have a gap of 2.3 eV, which PBEsol usually makes 1 to 2 eV too small. PBEsol puts the filled bands too high. With Eu³⁺ filling the cells of 15 hosts, the cost of gaining an electron came out 0.2 to 2 eV under the peak of its charge-transfer absorption in them (Dorenbos, J. Mater. Chem. C 11, 8129, 2023), and least so beside Ti, V or S. The smallest gap is probably that from the filled bands to 4f, here 2.2 eV.", "Before rounding, the two costs add up to 9.2 eV. Of that, 2.3 eV is the bands' gap, and −1.4 eV comes from Hund's rules and spin–orbit coupling. The other 8.3 eV is mostly the screened repulsion U between evenly spread 4f electrons, and partly the Fermi level's shift as the other bands fill or empty.", "The free ion's ground multiplet is ²F7/2, with g = 1.14 and a saturated moment of 4.0 μB, and the next lies 1.3 eV higher. Its effective moment at 300 K is 4.5 μB.", "Leaving the ion in an excited multiplet gives further strong peaks, which cost up to 4.6 eV more in photoemission."], "on_the_method": {"caveats": ["The smallest gap is probably that from the filled bands to 4f, here 2.2 eV."]}}, "run_times": {"this_calculation": ["Elk, PBEsol all-electron ground state with f electrons in the core, 3 runs (4 atoms): 30 to 35 s each on 4 vCPUs (Intel Xeon), summing to 98 s."]}}